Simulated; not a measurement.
{"film": "amorphous In–Ga–Zn oxide (In:Ga:Zn = 1:4:1)", "defect": "one added H", "series": "Added H atoms in amorphous In–Ga–Zn oxide (In:Ga:Zn = 1:4:1), from site to site", "method": "Plane-wave PAW DFT in our DFT code, at the one k-point (¼, ¼, ¼) and at the film's own fixed lattice. r²SCAN found the structures, with the middle of a smooth cutoff at 330 eV in the searches and then at 540 eV. HSE06, DD-PBE0 and HISS are single points at those structures, at 510 eV. DD-PBE0 has 1/ε∞ = 0.294 of exact exchange, by the film's calculated ε∞, and HISS is a double range-separated hybrid. An even number of electrons was relaxed without spin, and then tested for a lower magnetic state in r²SCAN, but in the hybrids only at saddles with a narrow gap. \"HSE06, relaxed\" is no single point, but has each structure converged again in HSE06. At each charge DFT relaxed starting structures about the site, and for a full shell that stayed there a learned potential proposed more. The lowest form at the site was taken, which needn't be the lowest in the cell. Where hops were searched, it then settled, step by step, into any lower minimum that it reaches with its electrons kept, either over less than 0.2 eV or, if that minimum is no hop away, by a way no higher than its lowest hop. Values are for the settled form unless they say otherwise. H was searched throughout one sphere, of radius 3.5 Å about an O, so its forms lie at different places. At +1 it's a hydroxyl. At −1 it was searched as H⁻ on metal, and separately as a hydroxyl beside two electrons that metals trap within 4.2 Å of the H, and a level takes the lower of those in each method unless it says otherwise. That second search mostly began by drawing two metals together as the O between them made way. It had no learned potential, hops or settling, so how fast its form arises is unknown, and charge 0 wasn't started from it. A formation energy has the Fermi level at the conduction edge, counts O from ½O₂ and H from ½H₂ at rest, and has Kumagai and Oba's correction for a charge's images. A level (q/q′) is the Fermi level at which those charges tie. Levels are counted from the same method's conduction edge in the perfect cell, with its atoms at rest, so a negative one is in the gap and a positive one in the band. That edge is at Γ, from a 2×2×2 mesh. Electrons that spread over more than a quarter of the atoms are the band's, and give no value. Atoms' shares and charges, lengths and harmonic wavenumbers are r²SCAN's. A free energy adds the ideal gas and three modes for each atom that comes or goes, and no other change in the film's vibrations or edges. To see whether the glass itself had relaxed, each full shell's form was undone, with any missing O put back in the best of up to 25 holes. A form one hop away wasn't, and may include such a gain. It's the end of one of the lowest few hops, and others may end lower. In, Ga and Zn count as bonded to O within 2.65, 2.35 and 2.5 Å, and to H within 2.45, 2.2 and 2.25. A bond to O is broken or made if it passes that by 0.15 Å on both sides. Coordinates are in Å from the O, the vacant site, the H or the middle of two H.", "film's_making": "The film is modelled by 8 cubic, periodic and stoichiometric cells of 174 atoms, with no surface and no hydrogen of their own. A learned potential cooled each from a melt, at 10 K/ps from 1,900 to 700 K, at no pressure. r²SCAN relaxed the cells to zero pressure, though a cube keeps a shear stress of about 1 GPa, and aged them: it put a vacancy (neutral, and +2) or a proton at each O, or a hydride beside each metal atom, relaxed, undid that and relaxed again, and kept any form that was over 0.04 eV lower with no O–O or metal–metal bond. A wider search can still find lower ones. A sputtered or ALD film isn't made so, and its structure may differ.", "known_errors": "At 34 sites r²SCAN's search was repeated with twice the effort and another seed. Of their 60 forms, 49 kept their energy within 0.05 eV. Seven came out lower, by up to 0.4 eV (about 30% of r²SCAN's gap), and four higher, by up to 0.75. Forms in five compositions were relaxed again in cells eight times as large, in r²SCAN at the lower cutoff and with no new search. Some bare vacancies then gave their electrons to the band, and fell by 0.4 to 1.5 eV (30% of r²SCAN's gap or more), so the small cell can hold forms that a film wouldn't. They were all three neutral ones whose filled level lay within 0.3 eV of the conduction edge, three of 13 from there to 0.7, and seven of nine at +1 within 0.6, but none of 13 deeper forms. With electrons kept at the defect, 39 levels moved by 0.05 eV (root mean square; 4% of that gap), and 81 formation energies by 0.06, but 20 others, in which more than five atoms move over 0.5 Å, by 0.18 (15%). At the same structures, 16 r²SCAN levels differed in VASP by 0.04 eV, and 40 formation energies by 0.07 (root mean squares; 3 and 5% of the gap). From each method's conduction edge, 29 levels lay on average 0.57 eV higher in r²SCAN than in the RPA with G₀W₀'s edge, and 0.40 higher in HSE06 (19 and 14% of G₀W₀'s gap). DD-PBE0's and HISS's differed from the RPA's by 2 and 5% of it (root mean squares), though their gaps are 17% wider. Those tests were made before the hydroxyl was searched at −1. With about twice the starts its energy stayed within 0.05 eV at 17 of 24 sites, fell at six, by up to 0.3 eV (about 25% of r²SCAN's gap), and rose at one, by 0.4. A site then also starts from the whole cell's other minima, which lowered about one in eight, by a median of 0.3 eV and up to 1.2. Others may be missed by as much. In cells eight times as large, 20 forms with two electrons trapped beside one H were relaxed again too. Five of the nine whose filled level lay over r²SCAN's conduction edge or within 0.3 eV of it gave them to the band, but none of 11 deeper ones. With their electrons kept, their levels moved by 0.05 eV (root mean square; 3% of r²SCAN's gap). With the hydroxyl, 13 r²SCAN levels differed in VASP by 0.02 eV (2% of the gap), and 11 lay on average 0.57 eV over the RPA's, HSE06's 0.36 over, DD-PBE0's 0.04 under and HISS's 0.06 over (19, 12, 1 and 2% of G₀W₀'s gap). The correction for images puts its whole charge at the H, which by a model of two point charges lowers its level by about 0.02 eV.", "lab_check": "We found no measured thermodynamic level or formation energy of this defect in an amorphous film, so those and their trends with composition are unchecked. r²SCAN and HSE06 make H a shallow donor in crystalline ZnO, In₂O₃ and β-Ga₂O₃, as H or muonium is observed to be, while DD-PBE0 and HISS put its (+1/−1) level 0.3 eV under β-Ga₂O₃'s conduction edge. In dense amorphous InGaZnO₄ each method makes the lowest H⁺ stabler than the lowest H⁻ up to the conduction edge, in all eight cells, and in HSE06 no neutral atom was stable at any of 58 sites, as measured carriers and muons imply. A hydroxyl beside two trapped electrons, which was searched after that check, is stabler than the cell's lowest H⁺ at the edge in one of them in DD-PBE0 and HISS, and in none in r²SCAN or HSE06. With no bar set, H⁻'s filled level there (at the 50 or so sites where it stood out from the valence band) was on average 27% shallower in HSE06 than a measured state that grows with H but may be OH's, and 3 to 6% deeper in HISS and DD-PBE0. Five of hydrogen's harmonic wavenumbers in crystalline ZnO and In₂O₃ were 5.3% from measured ones in r²SCAN (root mean square, with the stretches' anharmonicity taken out), which just misses our bar of 5%. HSE06's gap of amorphous InGaZnO₄ is 21% under measured ones, and DD-PBE0's and HISS's are 8 to 9% over.", "cell": {"atoms": "In12 Ga48 Zn12 O102", "side_Å": 12.82, "film's_density_g/cm³": 5.53}, "site": "cell 2, site 131, an O that was chosen at random, apart from its cell's others", "cell's_gap_eV": {"r²SCAN": 1.83, "HSE06": 2.99, "DD-PBE0": 4.13, "HISS": 3.94, "HSE06, relaxed": 3.02}, "calculated_static_permittivity_in_the_correction": 11.9, "charges": [{"charge": "+1", "starting_structures": "62, of which 8 went to another place or bonding", "hydrogen_is": "a hydroxyl", "hydrogen": [{"nearest_O_Å": 1.02, "next_O_Å": 1.55, "between_those_O_Å": 2.56, "nearest_O's_metals": "Ga at 1.85 Å (4 O), In at 2.11 Å (5 O)", "Bader_charge_e": 0.63}], "from_the_chosen_site_Å": 1.53, "film's_change": {"furthest_move": "O by 0.64 Å", "move_over_0.5_Å": "1 O"}, "atoms_within_3.5_Å_xyz": "H 0.00 0.00 0.00; O 0.48 0.10 0.89; O -0.96 -0.35 -1.17; In 0.02 -1.85 1.55; Ga 0.19 1.71 1.75; Ga -1.21 1.43 -1.75; O 2.22 0.66 -1.28; O 1.35 -2.31 -0.07; Ga 2.44 -1.10 -0.90; Ga -2.49 -1.57 -0.69; O -1.67 -2.49 0.67; O -2.13 2.31 -0.45; O 1.18 2.89 0.79; O -1.61 2.01 2.01; O 0.27 2.43 -2.34; Ga -0.99 -1.05 -3.12; Zn 2.65 2.20 -0.20; Ga 1.53 1.20 -2.89; O -1.02 -0.81 3.23", "H's_wavenumbers_cm⁻¹": [2662, 1322, 973], "formation_energy_eV": {"r²SCAN": -0.71, "HSE06": -0.54, "DD-PBE0": -0.09, "HISS": -0.26, "HSE06, relaxed": -0.5}, "of_which_the_images'_correction_in_r²SCAN_eV": 0.12, "to_add_for_a_free_energy_eV": {"for its H, against 0.05 bar of H₂": {"100 °C": 0.43, "250 °C": 0.55}}}, {"charge": "0", "searched_without": "any start from the hydroxyl beside trapped electrons, which with one electron may be a form too, and the lowest", "starting_structures": "2, of which 1 gave electrons to the conduction band", "hydrogen_is": "a hydroxyl", "hydrogen": [{"nearest_O_Å": 0.995, "next_O_Å": 2.49, "between_those_O_Å": 2.41, "nearest_O's_metals": "Zn at 1.89 Å (4 O), Ga at 2.03 Å (5 O), Ga at 2.29 Å (5 O)", "Bader_charge_e": 0.46}], "trapped_electrons": {"of_the_highest_filled_level": "Ga with 3 O has 24% (and gains 0.51 e)"}, "from_the_chosen_site_Å": 3.07, "film's_change": {"furthest_move": "O by 0.91 Å", "move_over_0.5_Å": "2 O and 1 Ga", "bonds_broken": "1 Ga–O"}, "trapped_electrons'_Kohn–Sham_level_eV": {"r²SCAN": -0.26, "HSE06": -0.79, "DD-PBE0": -1.79, "HISS": -1.38, "HSE06, relaxed": -0.83}, "formation_energy_eV": {"r²SCAN": 1.58, "HSE06": 1.7, "DD-PBE0": 1.73, "HISS": 1.83, "HSE06, relaxed": 1.71}}, {"charge": "−1", "searched_as": "H⁻ on metal", "starting_structures": "45, of which 5 went to another place or bonding and 7 gave electrons to the conduction band", "hydrogen_is": "H on metal", "hydrogen": [{"nearest_O_Å": 2.398, "its_metals": "Ga at 1.56 Å (3 O)", "Bader_charge_e": -0.41}], "from_the_chosen_site_Å": 2.02, "film's_change": {"furthest_move": "O by 1.10 Å", "move_over_0.5_Å": "2 O", "bonds_broken": "1 Ga–O", "bonds_made": "1 Ga–O"}, "atoms_within_3.5_Å_xyz": "H 0.00 0.00 0.00; Ga 1.41 0.47 0.47; O -1.25 1.94 0.64; Ga -2.38 0.58 -0.09; O -0.18 -1.25 -2.28; O 2.39 -1.07 0.12; O -0.17 -1.61 2.14; In 0.89 -2.53 0.35; O -1.57 1.47 -1.74; Ga -0.43 0.54 -2.78; O 2.14 1.99 -0.25; O 1.64 0.79 2.32; O -2.83 -1.03 -1.00; O -2.78 -0.28 1.72; Ga 0.54 -0.30 3.30; O -0.88 -3.25 -0.33; Ga -1.68 -2.37 -1.75; Ga -1.05 3.11 -0.88", "H's_wavenumbers_cm⁻¹": [1887, 804, 611], "highest_filled_Kohn–Sham_level_with_over_8%_on_H,_where_near_or_over_the_valence_edge_eV": {"r²SCAN": -1.51, "HSE06": -2.52, "DD-PBE0": -3.64, "HISS": -3.44, "HSE06, relaxed": -2.54}, "formation_energy_eV": {"r²SCAN": 1.23, "HSE06": 1.12, "DD-PBE0": 0.66, "HISS": 0.82, "HSE06, relaxed": 1.09}, "of_which_the_images'_correction_in_r²SCAN_eV": 0.12, "to_add_for_a_free_energy_eV": {"for its H, against 0.05 bar of H₂": {"100 °C": 0.32}}}, {"charge": "−1", "searched_as": "a hydroxyl beside two trapped electrons", "starting_structures": "88, of which 15 gave electrons to the conduction band, 9 went to another place or bonding and 6 trapped their charge elsewhere in the film", "hydrogen_is": "a hydroxyl", "hydrogen": [{"nearest_O_Å": 0.994, "next_O_Å": 1.7, "between_those_O_Å": 2.62, "nearest_O's_metals": "Ga at 1.86 Å (4 O), In at 2.11 Å (5 O)", "Bader_charge_e": 0.63}], "trapped_electrons": {"of_the_highest_filled_level": "Ga with 3 O has 24% (and gains 0.71 e), In with 4 O has 16% (and gains 0.46 e)", "closest_of_those_metals": "Ga–In at 2.65 Å, against 3.60 in the perfect film"}, "from_the_chosen_site_Å": 1.46, "film's_change": {"furthest_move": "O by 1.66 Å", "move_over_0.5_Å": "3 O, 1 In and 1 Ga", "bonds_broken": "1 In–O and 1 Ga–O", "bonds_made": "1 Ga–O"}, "atoms_within_3.5_Å_xyz": "H 0.00 0.00 0.00; O 0.42 0.07 0.90; O -1.19 -0.57 -1.06; Ga 0.06 1.73 1.64; In -0.11 -1.89 1.47; O 2.01 0.65 -1.36; Ga -1.82 1.16 -1.36; O 1.22 -2.36 -0.17; O -0.62 2.46 -0.87; Ga 2.29 -1.12 -1.02; O 1.36 2.81 0.98; O -1.75 2.13 1.78; Ga -2.64 -1.84 -0.66; O -1.75 -2.74 0.68; Zn 2.61 2.09 -0.24; Ga -1.08 -1.09 -3.07; O -1.16 -0.83 3.14; Ga 1.30 1.36 -2.95", "H's_wavenumbers_cm⁻¹": [3167, 1238, 779], "trapped_electrons'_Kohn–Sham_level_eV": {"r²SCAN": -0.81, "HSE06": -1.48, "DD-PBE0": -2.49, "HISS": -2.09, "HSE06, relaxed": -1.52}, "formation_energy_eV": {"r²SCAN": 0.79, "HSE06": 0.53, "DD-PBE0": 0.08, "HISS": 0.3, "HSE06, relaxed": 0.5}, "of_which_the_images'_correction_in_r²SCAN_eV": 0.06, "relaxed_at_+1,_in_r²SCAN_at_the_lower_cutoff": {"over_the_form_given_at_+1_eV": 0.0, "film's_furthest_atom_from_its_first_place_Å": 0.64}}], "level_(+1/−1)_from_the_conduction_edge_eV": {"r²SCAN": 0.75, "HSE06": 0.53, "DD-PBE0": 0.09, "HISS": 0.28, "HSE06, relaxed": 0.5}, "that_level_with_each_form_at_−1_eV": {"searched as H⁻ on metal": {"r²SCAN": 0.97, "HSE06": 0.83, "DD-PBE0": 0.38, "HISS": 0.54, "HSE06, relaxed": 0.79}, "searched as a hydroxyl beside two trapped electrons": {"r²SCAN": 0.75, "HSE06": 0.53, "DD-PBE0": 0.09, "HISS": 0.28, "HSE06, relaxed": 0.5}}, "stable_charge_at_the_conduction_edge,_before_any_hop": {"r²SCAN": "+1", "HSE06": "+1", "DD-PBE0": "+1", "HISS": "+1", "HSE06, relaxed": "+1"}, "those_methods_agree_on_it": true, "notes": ["At charge 0, in r²SCAN, the highest filled level lies over the conduction edge or within 0.6 eV of it, so in a larger cell the band may take its electrons.", "In the second form at −1, the film doesn't go back once the defect is undone, but in r²SCAN stays 0.45 eV over where it began."], "note_on_the_runs": "A run of rough relaxations has up to four, with the time of all and the steps of the longest.", "run_times": ["rough r²SCAN relaxations of a search, in our DFT code, 31 runs (174 to 175 atoms): 54 to 638 s each on 8 vCPUs (AMD EPYC, Intel Xeon).", "relaxations with a learned potential, and not DFT, 2 runs (175 atoms): 5 to 9 s each on one shared H100.", "r²SCAN relaxation and single point, in our DFT code, 6 runs (174 to 175 atoms): 178 to 2,286 s each on 8 vCPUs (AMD EPYC, Intel Xeon).", "single points in HSE06, DD-PBE0, HISS, with the search for lower states, in our DFT code, 5 runs (174 to 175 atoms): 41 to 177 s each on one H100.", "HSE06 relaxation and single point, in our DFT code, 5 runs (174 to 175 atoms): 23 to 56 s each on one H100.", "r²SCAN force constants by finite differences, in our DFT code, 3 runs (175 atoms): 384 to 643 s each on 8 vCPUs (AMD EPYC, Intel Xeon).", "rough r²SCAN relaxations of a search, in our DFT code, 27 runs (174 to 175 atoms): 144 to 2,648 s each on 4 vCPUs (AMD EPYC, Intel Xeon).", "the molecule H₂ in each method, in our DFT code (2 atoms): 68 s on one H200.", "single points in r²SCAN, HSE06, DD-PBE0, HISS, with the search for lower states, in our DFT code (174 atoms): 160 s on one H100.", "single points in HSE06, with the search for lower states, in our DFT code (174 atoms): 41 s on one H100."]}